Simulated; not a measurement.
{"formula": "Cu2InCrO4", "space_group": "P-3m1", "property": "magnetocrystalline anisotropy and orbital moments", "method": {"name": "r²SCAN with spin–orbit coupling, in the projected form, by second variation", "program": "dft", "known_error": "On insulators with first-row d³ or high-spin d⁵ ions in our tests, it missed the measured anisotropy by up to 0.35 meV per magnetic atom. On eight of those in the DFT code, second variation missed by up to 0.13 meV, which was half of that crystal's measured value, and gave the wrong sign for one with a tiny anisotropy. r²SCAN has no unique form for spins that can tilt. On 60 random magnets with small cells, in the DFT code but with older PAW data and coarser k-meshes, the spin–orbit part in its multicollinear form, which we trust less, differed from the projected form's by a median of 21%, and had the other sign for 6. In the projected form, second variation came within 10% of self-consistent runs for 56 of the 58 of those that had both."}, "notes": ["These values belong to the calculated collinear order, which may well not be the real one, and another order would have others.", "The anisotropy is for 0 K, and includes the dipolar energy. We haven't tested the orbital moments against measurements.", "The remaining notes are on the crystal's structure and ground state.", "r²SCAN binds monovalent Cu in oxides too weakly against divalent Cu and the metal, by about 0.1 eV for each Cu atom in our test against measurement. So it makes Cu₂O unstable against CuO and Cu, though the real one is stable.", "In our tests on oxides, the gap in r²SCAN with a U missed measured ones by 0.5 eV on average, and was about as often too wide as too narrow.", "r²SCAN+U can choose the wrong magnetic order, or give one to a crystal that really has none."], "caution": "Some of these results are doubtful; see the notes after them.", "structure": {"cell": {"a": 3.148, "c": 11.464}, "sites": [["Cu", "2d", "1/3", "2/3", 0.2597], ["In", "1a", 0, 0, 0], ["Cr", "1b", 0, 0, 0.5], ["O", "2d", "1/3", "2/3", 0.0993], ["O", "2d", "1/3", "2/3", 0.4186]], "relaxed_in": "r²SCAN+U (U = 1 eV on Cr)", "starting_structure": "a calculated one from the Open Quantum Materials Database"}, "values": {"anisotropy_constant_MJ_per_m3": -0.024, "anisotropy_energy_meV_per_magnetic_atom": -0.015, "easy_plane_at_right_angles_to": "c", "direction_is_clear_of_the_known_error": false, "spin_magnetisation_T": 0.36, "orbital_moments_μB": {"spins along c": {"Cr": -0.025}, "spins along a": {"Cr": -0.024}}}, "ground_state": {"method": "r²SCAN+U", "program": "dft", "energy_above_hull_meV_per_atom": 56, "magnetic_order": "ferromagnetic", "kind_of_order_is_decided_in_this_method": false}, "notes_on_the_results": {"notes": ["Spin–orbit coupling is added to the collinear state by second variation. In r²SCAN the spin moments within atomic spheres are Cr 2.52 μB. This calculation leaves out the U, so its moments and gap differ from the ground state's. Without spin–orbit coupling, and on a rough k-mesh, the gap is about 1.0 eV.", "The spins come out lying in the plane at right angles to c. Along c they cost 0.0148 meV per magnetic atom more, so K = −0.0242 MJ/m³. K is less than semilocal functionals usually miss by in an insulator, so which direction is easier isn't settled.", "In meV per magnetic atom, the energy along a less that along c is made of +0.080 from spin–orbit coupling in second variation and −0.095 from the dipolar fields between the atoms (without a sample's shape). Half the change in each element's spin–orbit energy is Cu −0.016, In +0.000, Cr +0.096, O +0.000. That splits what two elements cause together equally between them, and would add up to the first part if second order were exact.", "Orbital moments are means over a site's atoms, projected on orthogonalised (Löwdin) atomic orbitals, in second variation, and positive where parallel to the atom's spin.", "The anisotropy field 2|K|/M would be 0.171 T, but no field, magnetic hardness or energy product is given as a value, since K's sign isn't settled.", "The dipolar part is summed over the spin density of the run without spin–orbit coupling. It leaves out each atom's field on itself, taking an atom to be all the points that lie nearest to it. With touching spheres as the atoms, it would be −0.084 meV per magnetic atom, in place of −0.095.", "In its projected form, r²SCAN sees the spin density only along the direction that is being tested, so a tilt of the spins away from that direction has no exchange field.", "The finest k-mesh has 1,800 points, with a smearing of 0.05 eV. The directions are compared by their free energies at that smearing. The PAW data and the cutoff, of 594 eV, are the defaults of the DFT code.", "The remaining notes are on the crystal's structure and ground state.", "The magnetic order is undecided, since the lowest states are too close to rank with confidence.", "The gap depends on the order: in r²SCAN+U and on the same k-points, another state, with opposed spins and no net moment, has a gap that is 0.09 eV wider."]}, "run_times": {"this_property": ["r²SCAN single point, 2 runs (8 atoms, spin-polarised): 8 s (98 k-points) and 10 s (225 k-points) on 4 vCPUs (Intel Xeon).", "NumPy and SciPy, dipolar sum over the spin density: 4 s on 4 vCPUs (Intel Xeon).", "r²SCAN single point with force-theorem magnetic anisotropy, continued from the converged state (8 atoms, 225 k-points, 1,800-point k-mesh for the non-self-consistent bands, spin-polarised): 87 s on 4 vCPUs (Intel Xeon).", "Together these used 7.3 vCPU-minutes."]}}